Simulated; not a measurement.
{"formula": "LiBaPuS3", "space_group": "Cmcm", "property": "relaxed structure and formation energy", "method": {"name": "r²SCAN", "program": "dft", "known_error": "On compounds of Pa to Cm in our tests, with or without rVV10, it missed over 50 measured formation enthalpies by 0.07 to 0.08 eV per atom and 147 volumes by 2.2% on average."}, "notes": ["A learned potential took the relaxation's first steps, and DFT finished it. No distortion of lower symmetry was looked for, except any that an order of spins or orbitals brings, so the crystal may be unstable against one.", "The values with spin–orbit coupling rest on a further run, with no atom moved and the spins started along c. All the others leave it out. With Pa to Cm we haven't tested the coupling's effect on the formation energy against measurement, and it can differ much between functionals and between programs.", "The hull is built from a list of measured and predicted phases of these elements, in the same method. Most of those were relaxed by a learned potential and then loosely by DFT, which in a few left the potential's cell as it was.", "In our tests the cohesive energies of Th to Cm missed by up to 1 eV per atom.", "The density takes Pu's mass number as 244.", "A label such as S1 counts that element's sites, in the structure's order.", "Our list of phases has no other structure of this formula, so none was compared.", "A partly filled 5f shell has several states in r²SCAN, and a calculation can end in one that is up to 0.1 eV per atom above the lowest, with another gap and another ranking of the magnetic orders.", "The moments on plutonium are the spins alone, without the orbital moment, which opposes the spin and is usually as large or larger. The real moments on plutonium, and their order, may be quite different, or they may vanish. With five 5f electrons plutonium's real moment is about 1 μB at most, and with six it is zero, so a larger spin here doesn't mean a larger real moment.", "Plutonium has no stable isotope, so this crystal is radioactive.", "Its two gaps alone don't show whether spin–orbit coupling has inverted the bands.", "With spin–orbit coupling a gap in r²SCAN is usually too narrow, unless the bands are inverted, so it needn't be nearer the real one than the gap without.", "r²SCAN can choose the wrong magnetic order, or give one to a crystal that really has none."], "caution": "Some of these results are doubtful; see the notes after them.", "structure": {"cell": {"a": 4.186, "b": 13.483, "c": 10.507}, "sites": [["Li", "4c", 0, 0.4726, 0.25], ["Ba", "4c", 0, 0.7458, 0.25], ["Pu", "4a", 0, 0, 0], ["S", "4c", 0, 0.068, 0.25], ["S", "8f", 0, 0.3692, 0.0652]], "relaxed_in": "r²SCAN", "before_relaxation": {"source": "a calculated one from the Open Quantum Materials Database", "space_group": "Cmcm", "cell": {"a": 4.143, "b": 13.473, "c": 10.373}, "sites": [["Li", "4c", 0, 0.4729, 0.25], ["Ba", "4c", 0, 0.7454, 0.25], ["Pu", "4a", 0, 0, 0], ["S", "4c", 0, 0.0668, 0.25], ["S", "8f", 0, 0.3702, 0.0623]]}}, "values": {"formation_energy_eV_per_atom": -2.123, "energy_above_hull_meV_per_atom": 0, "cohesive_energy_eV_per_atom": 4.74, "band_gap_eV": 0.7, "gap_is_direct": false, "least_direct_gap_eV": 0.79, "density_g_per_cm3": 5.43, "volume_Å3_per_atom": 24.71, "magnetic_order": "antiferromagnetic", "kind_of_order_is_decided_in_this_method": false, "net_moment_μB_per_formula_unit": 0.0, "formation_energy_with_spin_orbit_eV_per_atom": -2.109, "band_gap_with_spin_orbit_eV": 0.51, "dimensions_of_bonding": 3, "is_polar": false, "nearest_neighbours_Å": {"Li–S": 2.39, "Pu–S": 2.78, "Ba–S": 3.18}, "neighbours": {"Li": "4 S (2 at 2.39 and 2 at 2.46 Å) [LiS₄ tetrahedron, angles 108 to 117°]", "Ba": "8 S (2 at 3.18, 4 at 3.30 and 2 at 3.66 Å) [1 more S at 4.35 Å]", "Pu": "6 S (2 at 2.78 and 4 at 2.82 Å) [PuS₆ octahedron, angles 84 to 96°]", "S1": "2 Li at 2.46 Å (117° apart), 2 Pu at 2.78 Å and 2 Ba at 3.18 Å", "S2": "1 Li at 2.39 Å, 2 Pu at 2.82 Å and 3 Ba (2 at 3.30 and 1 at 3.66 Å)"}, "shortest_distances_of_other_pairs_Å": {"Li–Pu": 3.38, "Li–Ba": 3.68}, "lowest_mixture_of_other_formulas": [{"formula": "BaPu2S4", "space_group": "Pnma", "share_of_atoms": 0.583, "formation_energy_eV_per_atom": -2.272, "structure_is_by_analogy": true}, {"formula": "Li2S", "space_group": "Fm-3m", "share_of_atoms": 0.25, "formation_energy_eV_per_atom": -1.511, "structure_is_from": "the Materials Project"}, {"formula": "BaS", "space_group": "Fm-3m", "share_of_atoms": 0.167, "formation_energy_eV_per_atom": -2.428, "structure_is_from": "the Materials Project"}], "energy_above_that_mixture_meV_per_atom": -16}, "notes_on_the_results": {"notes": ["The lowest orders lie so close that the rougher and the final runs rank them differently, so the kind of order isn't decided.", "Through its 4 S, Li shares edges with 3 Ba and 4 Pu, and corners with 2 Li (Li–S–Li 117°) and 4 Ba. Through its 8 S, Ba shares faces with 2 Ba, edges with 3 Li, 4 Ba and 6 Pu, and corners with 4 Li and 4 Pu. Through its 6 S, Pu shares edges with 4 Li, 6 Ba and 2 Pu, and corners with 4 Ba and 2 Pu (Pu–S–Pu 141°).", "The formation energy is relative to bcc Li, bcc Ba, distorted δ-Pu (not its usual form, antiferromagnetic in r²SCAN, unlike the real metal) and orthorhombic S₈.", "Its gap is called direct or indirect in the zone of the magnetic cell, which is twice as large as the crystal's primitive cell and folds its bands. r²SCAN puts the filled 5f levels of plutonium too high and the empty ones too low, so the real gap may be much wider than r²SCAN's."]}, "run_times": {"relaxation_and_ground_state": ["The learned potential PET-OMat, first guess at the structure, which DFT may not use (12 atoms): 12 s on 4 vCPUs (AMD EPYC).", "r²SCAN single point, 9 runs (spin-polarised): from 24 s (12 atoms, 48 k-points) to 3.3 min (24 atoms, 24 k-points, light settings) on 4 vCPUs, summing to 11 min.", "r²SCAN single point, 7 runs (spin-polarised): from 15 s to 2.2 min (both of those: 24 atoms, 24 k-points, light settings) on 16 vCPUs (Intel Xeon), summing to 7.4 min.", "r²SCAN relaxation, 3 runs (spin-polarised): from 1.7 min (24 atoms, 20 k-points, 6 steps) to 4.2 min (12 atoms, 80 k-points, 7 steps) on 16 vCPUs (Intel Xeon), summing to 9.3 min.", "r²SCAN single point with band energies, 3 runs (24 atoms, spin-polarised): from 2.1 min (24 k-points, bands at 14 k-points) to 6.8 min (96 k-points, bands at 63 k-points) on 16 vCPUs (Intel Xeon), summing to 15 min.", "r²SCAN+SOC single point with band energies, 2 runs (24 atoms, 24 k-points): 18 min (bands at 14 k-points) and 83 min (with a search for the band edges over many further k-points) on 16 vCPUs (Intel Xeon).", "Together these used 36 vCPU-hours."]}}